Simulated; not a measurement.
{"step": "C2H5* → CH3* + CH2*", "face": "Ru(10-11)", "about": "Part of a network of reactions for the thermal atomic layer deposition of Ru on itself. The slab was cut from the crystal at rev-vdW-DF2's lattice (a = 2.711, c = 4.276 Å), and is 6.5 Å thick, with its lowest 50% of atoms held. In rev-vdW-DF2 its surface energy is 10% above that of the lowest face that was tried, (0001). In rev-vdW-DF2's tests of this slab with Cl, CO and an adatom, a finer k-mesh than the energies' moved an energy of adsorption by up to 0.02 eV (1.0%), a wider cell (where the site was the same) by 0.008 eV (0.4%), and more held layers by 0.09 eV (4.8%), where the percentages are of those energies' mean size.", "method": "Plane-wave PAW DFT in our DFT code. rev-vdW-DF2 made the structures and vibrations, from starts that learned potentials proposed, and r²SCAN+rVV10, optB88-vdW and RPBE are single points on those structures. optB88-vdW is close kin to rev-vdW-DF2, so their agreement shows little, and RPBE has no dispersion, so it binds large fragments too weakly. A star marks what is adsorbed. Each fragment is alone in its cell on a clean face, where a film that grows is crowded and rough. Energies are electronic, with no zero-point energy unless they say so. The slab is Ru56, with its lowest 28 atoms held, in a cell of 0.93 nm² by 22.5 Å, with a dipole correction. Its k-mesh is 2×2 shifted for structures and 3×3 for energies, which are extrapolated from a Gaussian smearing of 0.2 eV. Each energy had a search for lower electronic states. rev-vdW-DF2's also tested for a magnet, and the other methods have spin only where it found one. Wavenumbers are with the slab held still, so by the reduced mass the stretch of a bond to one of its atoms is too low, by up to about half where that atom is much the lighter. Reactants and products are each at their lowest found, and apart, from runs that aren't among those timed here. Atoms count as bonded within 1.22 times the sum of their covalent radii plus 0.1 Å, and hollows of different stacking aren't told apart.", "search": "The learned potential PET-MAD began 18 scans and 40 guesses with the bonds half made, and refined the lowest, which it also tried at 24 other places. Another learned potential climbed from 32 copies of the lowest tops. DFT tried 3 of the lowest paths, and a lower one may exist. Moves between sites and conformers are taken to be faster than the step. One calculator jumped between all these structures, which is the likely cause of any warning on its trajectory's energy.", "known_errors": ["Against 15 barriers of small molecules on Ru, Rh, Ir and NiAl, derived from measurements (three are those of functionals that match molecular beams, one of them RPBE), the mean absolute error was 0.41 eV (46% of the mean size) in rev-vdW-DF2, 0.50 (55%) in r²SCAN+rVV10, 0.35 (39%) in optB88-vdW and 0.16 (18%) in RPBE. On average rev-vdW-DF2 put the 7 from the gas 0.56 eV (77%) too low, the 5 splittings on the surface 0.29 eV (31%) too low and the 3 recombinations 0.28 eV (22%) too high. In rev-vdW-DF2, 29 differences between them of over 0.2 eV (0.87 on average) were 58% off, and 86% had the right sign. So rev-vdW-DF2 missed our pass mark (0.2 eV and 25%, with differences under 50% off and 85% right in sign). RPBE met it. Trends between faces are barely tested. No measured case had a halogen, a precursor or a large ligand, or was on Mo or a silicide.", "A random 162 steps were searched again on PET-MAD alone, about three times as hard and from another seed. In rev-vdW-DF2 its top was over 0.1 eV lower (about 14% of a typical barrier) in 24, and that much higher in 11. Only 10 of the lower ones were converged saddles that lead to the products, and those were at most 0.5 eV lower.", "As a test of the program alone, VASP made r²SCAN+rVV10 single points on the same structures for 1099 steps of smaller fragments without spin. Its barriers differed from our DFT code's by a mean 0.004 eV (0.6% of their mean size), and by at most 0.03."], "outcome": "The top is a saddle that was converged on DFT's forces, with a negative curvature along its mode. DFT relaxations from its two sides gave the structures before and after it. Those could stop at 0.05 eV/Å, so either may be a shelf and no true minimum.", "top_above_the_reactants_eV": {"rev-vdW-DF2": 0.92, "r²SCAN+rVV10": 0.98, "optB88-vdW": 0.94, "RPBE": 0.97, "range": "0.06 eV, 6% of their mean size (0.06 eV without RPBE)"}, "reaction_energy_eV": {"rev-vdW-DF2": -0.52, "r²SCAN+rVV10": -0.63, "optB88-vdW": -0.39, "RPBE": -0.31, "range": "0.32 eV, 69% of their mean size (0.24 eV without RPBE)", "signs": "agree"}, "rates": {"about": "By transition-state theory, at kT/h over the highest in free energy of the top and the two sides, with no tunnelling, diffusion or count of equivalent paths. Where two fragments meet, a constant is per site, and is to be multiplied by both coverages. The adsorbate's atoms vibrate harmonically on a rigid slab, with imaginary modes and those under 50 cm⁻¹ raised to that, which understates the entropy of what is loosely bound.", "°C": [200, 300, 400], "forward": {"rev-vdW-DF2_zero_point_change_to_the_top_eV": -0.09, "rev-vdW-DF2_prefactor_over_the_top_at_300_°C_per_s": "7.4e+12", "log10_rate_constant_per_s": {"rev-vdW-DF2": [4.0, 5.6, 6.8], "r²SCAN+rVV10": [3.3, 5.1, 6.3], "optB88-vdW": [3.8, 5.5, 6.6], "RPBE": [3.4, 5.1, 6.4], "range": [0.7, 0.5, 0.5], "range_without_RPBE": [0.7, 0.5, 0.5]}}, "backward": {"rev-vdW-DF2_zero_point_change_to_the_top_eV": 0.09, "rev-vdW-DF2_prefactor_over_the_top_at_300_°C_per_s": "1.8e+13", "log10_rate_constant_per_s": {"rev-vdW-DF2": [-3.0, -0.2, 1.8], "r²SCAN+rVV10": [-4.8, -1.7, 0.6], "optB88-vdW": [-1.9, 0.8, 2.7], "RPBE": [-1.3, 1.2, 3.0], "range": [3.5, 2.9, 2.4], "range_without_RPBE": [2.9, 2.5, 2.1]}}}, "in_rev-vdW-DF2": {"apart": {"C2H5*": "C to 3 Ru; H to 1 Ru (×2)", "CH2*": "C to 3 Ru; H to 1 Ru", "CH3*": "C to 3 Ru"}, "along_the_path": {"before": {"eV_against_the_top_on_the_structures_mesh": -0.9, "parting_C1–C4_Å": 1.53, "bonded": "C to 3 Ru; H to 1 Ru (×2); C to 1 Ru"}, "top": {"eV_against_the_top_on_the_structures_mesh": 0.0, "parting_C1–C4_Å": 2.05, "bonded": "C to 3 Ru; H to 1 Ru; C to 1 Ru"}, "after": {"eV_against_the_top_on_the_structures_mesh": -1.07, "parting_C1–C4_Å": 2.92, "bonded": "C to 3 Ru; H to 1 Ru (×2); C to 2 Ru"}}, "at_the_top": {"bonds_to_the_slab_Å": {"C1–Ru(s)": [2.1, 2.16, 2.21], "H2–Ru(s)": [1.97], "C4–Ru(s)": [2.28]}, "own_bonds_Å": {"C1–H2": 1.16, "C1–H3": 1.1, "C4–H5": 1.09, "C4–H6": 1.11, "C4–H7": 1.09}, "bader_charge_e": -0.37, "bader_charges_e": {"C1": -0.4, "H2": 0.01, "H3": 0.08, "C4": -0.17, "H5": 0.03, "H6": 0.04, "H7": 0.03}, "work_function_eV": {"clean": 5.2, "with_it": 4.61}, "d_band_centre_of_the_bonded_atoms_when_clean_eV": -1.38, "largest_move_of_a_slab_atom_Å": 0.14, "wavenumbers_cm-1": "523i 95 168 205 267 325 461 500 659 778 809 954 1149 1352 1368 1387 2405 2856 2940 3016 3088", "structure_Å": "C1 0.00 0.00 1.45; H2 0.60 0.88 1.89; H3 -0.83 -0.10 2.17; C4 1.02 -1.50 2.40; H5 1.49 -0.75 3.05; H6 1.79 -2.25 2.14; H7 0.16 -1.98 2.88; Ru(s) -1.31 0.04 -0.26; Ru(s) 0.90 1.43 0.03; Ru(s) 0.91 -1.35 0.13"}}, "run_times": ["a search for a fragment's poses with the learned potential PET-MAD (63 atoms): 235 s on 16 vCPUs (Intel Xeon).", "a search for a step's saddles with the learned potential PET-MAD (63 atoms): 580 s on 16 vCPUs (AMD EPYC).", "rev-vdW-DF2 search for a saddle and its ends in our DFT code, with the learned potential PET-MAD choosing the steps (63 atoms): 1,578 s on 16 vCPUs (Intel Xeon).", "rev-vdW-DF2 relaxation of a slab in our DFT code (56 atoms): 27 s on 16 vCPUs (AMD EPYC).", "rev-vdW-DF2 single point on a slab in our DFT code, with a search for lower electronic states, 3 runs (56 to 63 atoms): 19 to 236 s each on 16 vCPUs (AMD EPYC).", "r²SCAN+rVV10 single point on a slab in our DFT code, with a search for lower electronic states, 2 runs (56 to 63 atoms): 134 to 167 s each on 16 vCPUs (AMD EPYC, Intel Xeon).", "optB88-vdW single point on a slab in our DFT code, with a search for lower electronic states, 2 runs (56 to 63 atoms): 45 to 57 s each on 16 vCPUs (AMD EPYC, Intel Xeon).", "RPBE single point on a slab in our DFT code, with a search for lower electronic states, 2 runs (56 to 63 atoms): 30 to 65 s each on 16 vCPUs (AMD EPYC, Intel Xeon).", "searches for saddles and their ends with a learned potential, and not DFT (63 atoms): 11 s on one shared H100.", "rev-vdW-DF2 force constants of an adsorbate by finite differences in our DFT code, 2 runs (63 atoms): 332 to 340 s each on 16 vCPUs (Intel Xeon)."]}